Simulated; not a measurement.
{"formula": "Mg3ZnCl8", "space_group": "R-3m", "property": "relaxed structure and formation energy", "method": {"name": "r²SCAN+rVV10", "program": "dft", "known_error": "On layered crystals in our tests, it missed measured formation enthalpies by 0.08 eV per atom and volumes by 1.9% on average. Its competing phases and elements may have used any of our builds. Put on one zero, their energies agreed within 0.13 meV per atom in nine of ten, but about one magnetic run in fifty ended in another state."}, "notes": ["A learned potential took the relaxation's first steps, and DFT finished it. No distortion of lower symmetry was looked for, except any that an order of spins or orbitals brings, so the crystal may be unstable against one.", "The hull is built from a list of measured and predicted phases of these elements, in the same method. Most of those were relaxed by a learned potential and then loosely by DFT, which in a few left the potential's cell as it was.", "A label such as Cl1 counts that element's sites, in the structure's order.", "The formation energy is relative to hcp Mg, hcp Zn and Cl₂ molecules.", "Our list of phases has no other structure of this formula, so none was compared.", "The gap of a halide in r²SCAN+rVV10 is typically 25 to 35% too narrow, by our tests."], "structure": {"cell": {"a": 7.2, "c": 17.504}, "sites": [["Mg", "9d", 0.5, 0, 0.5], ["Zn", "3b", 0, 0, 0.5], ["Cl", "6c", 0, 0, 0.2449], ["Cl", "18h", 0.1647, 0.8353, 0.5781]], "relaxed_in": "r²SCAN+rVV10", "before_relaxation": {"source": "a calculated one from the Alexandria database", "space_group": "C2/m", "cell": {"a": 12.646, "b": 7.298, "c": 7.892, "beta": 122.91}, "sites": [["Mg", "2a", 0, 0, 0], ["Mg", "4e", 0.25, 0.25, 0], ["Zn", "2b", 0, 0.5, 0], ["Cl", "4i", 0.2372, 0, 0.2078], ["Cl", "4i", 0.2646, 0, 0.7924], ["Cl", "8j", 0.0121, 0.2522, 0.7923]]}}, "values": {"formation_energy_eV_per_atom": -2.021, "energy_above_hull_meV_per_atom": 7, "cohesive_energy_eV_per_atom": 3.49, "band_gap_eV": 4.96, "gap_is_direct": false, "least_direct_gap_eV": 4.98, "density_g_per_cm3": 2.67, "volume_Å3_per_atom": 21.83, "magnetic_order": "none", "dimensions_of_bonding": 2, "is_polar": false, "nearest_neighbours_Å": {"Zn–Cl": 2.47, "Mg–Cl": 2.49}, "neighbours": {"Mg": "6 Cl (2 at 2.49 and 4 at 2.50 Å) [MgCl₆ octahedron, angles 86 to 94°]", "Zn": "6 Cl at 2.47 Å [ZnCl₆ octahedron]", "Cl1": "3 Mg at 2.49 Å", "Cl2": "1 Zn at 2.47 Å and 2 Mg at 2.50 Å"}, "shortest_distances_of_other_pairs_Å": {"Mg–Mg": 3.6, "Mg–Zn": 3.6}, "lowest_mixture_of_other_formulas": [{"formula": "MgCl2", "space_group": "R-3m", "share_of_atoms": 0.75, "formation_energy_eV_per_atom": -2.229, "structure_is_from": "the Materials Project"}, {"formula": "ZnCl2", "space_group": "P4_2/nmc", "share_of_atoms": 0.25, "formation_energy_eV_per_atom": -1.424, "structure_is_from": "the Materials Project"}], "energy_above_that_mixture_meV_per_atom": 7}, "notes_on_the_results": {"notes": ["The crystal's relaxation began in space group C2/m with 12 atoms in the primitive cell, and ended within 0.03 Å of the higher symmetry of space group R-3m.", "Through its 6 Cl, Mg shares edges with 4 Mg and 2 Zn. Through its 6 Cl, Zn shares edges with 6 Mg.", "The strongest bonds, judged by their lengths, form layers, and the shortest contact between those is Cl–Cl at 3.72 Å.", "No moments survive from a start with parallel spins.", "The band gap is indirect, from the zone-boundary point k = (0, 0.5, 1) to Γ. The least direct gap lies at Γ. Here k is in the reciprocal axes of the conventional cell."]}, "run_times": {"relaxation_and_ground_state": ["The learned potential PET-MAD, first guess at the structure, which DFT may not use (12 atoms): 14 s on 4 vCPUs (AMD EPYC).", "r²SCAN+rVV10 single point (12 atoms, 36 k-points, spin-polarised): 32 s on 4 vCPUs (Intel Xeon).", "r²SCAN+rVV10 relaxation, 2 runs (12 atoms): 9 s (36 k-points, 7 steps) and 13 s (144 k-points, 2 steps) on 16 vCPUs (Intel Xeon).", "r²SCAN+rVV10 single point with band energies, 2 runs (12 atoms, 48 k-points): 5 s (bands at 32 k-points) and 8 s (bands at 77 k-points) on 16 vCPUs.", "Together these used 12 vCPU-minutes."]}}